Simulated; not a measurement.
{"formula": "CeCdAsO", "space_group": "P4/nmm", "property": "magnetic ordering temperature, exchange couplings and magnons", "method": {"name": "r²SCAN fit to collinear orders' energies, with a classical Monte Carlo", "program": "The DFT code and UppASD 6.0.2", "known_error": "Our tests had too few crystals with such spins to give its error."}, "notes": ["These values belong to the calculated collinear order, which may well not be the real one, and another order would have others.", "The couplings are from the energies of collinear orders, with the relaxed crystal held. 14 runs were made, in cells of up to 32 atoms. The k-meshes have 32 to 128 points. The order's distortion, which is averaged out of the structure, is left out of these runs too. It lowers the calculated order, so the model can understate that order's stability and its ordering temperature.", "The Curie–Weiss temperature is much rougher than an ordering temperature, and can have the wrong sign where couplings compete.", "With the same couplings, quantum spins S would have mean-field and Curie–Weiss temperatures (S + 1)/S times as large as these classical ones.", "The remaining notes are on the crystal's structure and ground state.", "r²SCAN leaves the 4f electron of trivalent Ce at the Fermi level, which can make an insulator a metal. A partly filled 4f shell has several states in r²SCAN, and a calculation can end in one that is up to 0.1 eV per atom above the lowest.", "Beside the open 4f shell of trivalent Ce, Eu or Yb, the gap in r²SCAN usually opens at the 4f levels, and was 4 to 8 times too narrow in our tests on five oxides.", "r²SCAN can choose the wrong magnetic order, or give one to a crystal that really has none."], "caution": "Some of these results are doubtful; see the notes after them.", "structure": {"origin_choice": 2, "cell": {"a": 4.194, "c": 9.238}, "sites": [["Ce", "2c", 0.25, 0.25, 0.3769], ["Cd", "2a", 0.75, 0.25, 0], ["As", "2c", 0.25, 0.25, 0.8061], ["O", "2b", 0.75, 0.25, 0.5]], "relaxed_in": "r²SCAN", "starting_structure": "a measured one from the Crystallography Open Database"}, "values": {"neel_temperature_K": null}, "ground_state": {"method": "r²SCAN", "program": "dft", "energy_above_hull_meV_per_atom": 0, "magnetic_order": "antiferromagnetic", "kind_of_order_is_decided_in_this_method": false}, "notes_on_the_results": {"notes": ["The fit is too poor for any of the figures below to be given as a value. Such a misfit comes from couplings of more than two spins, from orbitals that are filled differently in different orders, or from longer couplings than could be fitted.", "They are fitted to E = −Σ J e·e over pairs of unit vectors, so a positive J favours parallel spins. There are 5 couplings, out to 7.6 Å, which take in those of longer bonds. Of the couplings, 4 are too small to tell from none, and taken as none. The fit misses the energies by 19 meV per spin, where those energies span 120 meV per spin. The spins are Ce 1.0 μB, by the orders' net moments. Spin–orbit coupling is left out, and the functional describes the f moments of Ce badly, so what follows may be far from the truth.", "The chief couplings in meV, each with the first atom's number of such neighbours and how their spins lie: Ce–Ce −26.3 (4 at 5.93 Å, opposed).", "All of one atom's couplings add up to: Ce +105 meV. In such a sum each counts as positive where it favours this order. In the model, parallel spins lie 105 meV per spin above this order, with the structure held.", "In the model this order is stable against every small turn, so no spiral, canting or other order lies lower.", "In a classical Monte Carlo (UppASD) it orders at 185 K, against 407 K in mean field. In one direction its order has next to no stiffness, since its layers or chains are hardly coupled or since couplings cancel, and a lone layer or chain of such spins never quite orders. So the Monte Carlo's figure is only an estimate: the temperature at which the order spreads across the finite sample that was simulated, or across one of its layers. Whether and where the real crystal orders would depend on its anisotropy and on quantum fluctuations, which are left out. The Curie–Weiss temperature is −407 K.", "Magnons, by UppASD's linear spin-wave theory without anisotropy: their band is 211 meV wide, and long waves travel at 130 km/s in the fastest direction. The long waves' speed in the slowest direction couldn't be settled.", "The remaining notes are on the crystal's structure and ground state.", "The magnetic order is undecided, since the states that were compared may fill their orbitals differently.", "In its magnetic order, a distortion strains the crystal by up to 0.2% and shifts atoms by up to 0.03 Å, which is averaged out in the structure that is given."]}, "run_times": {"this_property": ["r²SCAN single point, 6 runs (spin-polarised): from 70 s (16 atoms, 72 k-points) to 3.5 min (32 atoms, 32 k-points) on 16 vCPUs (AMD EPYC), summing to 12 min.", "r²SCAN single point, 8 runs (spin-polarised): from 29 s (8 atoms, 128 k-points) to 2.8 min (16 atoms, 64 k-points) on 4 vCPUs (AMD EPYC), summing to 10 min.", "UppASD, classical Heisenberg Monte Carlo temperature scan with the model's ground state and spin waves (4 spins and 8 couplings per cell, supercells of some thousands of spins): 23 s on 16 vCPUs (AMD EPYC).", "Together these used 4.1 vCPU-hours."]}}